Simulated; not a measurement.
{"fragment": "CH3C(CH2)(CH3)NH2", "formula": "C4H10N", "face": "TiN(100)", "about": "Part of a network of reactions for the thermal atomic layer deposition of TiN on itself. The slab was cut from the crystal at rev-vdW-DF2's lattice (a = 4.230 Å), and is 6.4 Å thick, with its lowest 50% of atoms held and N and Ti outermost. In rev-vdW-DF2 it had the lowest surface energy of 6 endings with the film's own formula, of 6 low-index faces that aren't polar, each in its smallest cell. In rev-vdW-DF2's tests of this slab with Cl, CO and an adatom, a finer k-mesh than the energies' moved an energy of adsorption by up to 0.03 eV (1.4%), a wider cell (where the site was the same) by 0.010 eV (0.5%), and more held layers by 0.12 eV (6.2%), where the percentages are of those energies' mean size. Its low work function can bring the program's warning of density in the vacuum, but 7.5 Å more vacuum moved the energies of NH₃, NH₂ and Br by under 0.001 eV (0.1% of their binding). Vibrations are taken on a rigid slab, so by the reduced mass the stretch of a bond to one of its N, other than H's, can be a quarter or more too low.", "method": "Plane-wave PAW DFT. rev-vdW-DF2 made the structures and vibrations, from starts that learned potentials proposed, and r²SCAN+rVV10, optB88-vdW and RPBE are single points on those structures. optB88-vdW is close kin to rev-vdW-DF2, so their agreement shows little, and RPBE has no dispersion, so it binds large fragments too weakly. A star marks what is adsorbed. Each fragment is alone in its cell on a clean face, where a film that grows is crowded and rough. Energies are electronic, with no zero-point energy unless they say so. The slab is Ti48N48, with its lowest 48 atoms held, in a cell of 1.07 nm² by 25 Å, with a dipole correction. Its k-mesh is 2×2 shifted for structures and 3×3 for energies, which are extrapolated from a Gaussian smearing of 0.2 eV. Each energy had a search for lower electronic states. rev-vdW-DF2's also tested for a magnet, and the other methods have spin only where it found one. Free molecules and solids were relaxed in rev-vdW-DF2 too, in cells and meshes of their own, and each method has one cutoff for them and the slab. Atoms count as bonded within 1.22 times the sum of their covalent radii plus 0.1 Å, and hollows of different stacking aren't told apart. Wavenumbers are with the slab held still, so by the reduced mass the stretch of a bond to one of its atoms is too low, by up to about half where that atom is much the lighter.", "search": "The learned potential PET-MAD relaxed 112 starts, which were made by docking it at random sites. It then tried 96 changes to the lowest. Another learned potential relaxed 144 more starts. DFT relaxed 2 of the proposed structures.", "known_errors": ["Against 9 binding energies of H, O and small molecules on Ru, Rh and Ir, derived from measurements, the mean absolute error was 0.33 eV (29% of the mean size) in rev-vdW-DF2, 0.49 (43%) in r²SCAN+rVV10, 0.33 (29%) in optB88-vdW and 0.29 (25%) in RPBE. In rev-vdW-DF2, all of them were too strong. RPBE's error is mostly that of NH₃ and two alkanes, which it binds too weakly or not at all. In rev-vdW-DF2, 7 differences between them of over 0.2 eV (0.61 on average) were 25% off, and 100% had the right sign. So rev-vdW-DF2 missed our pass mark (0.2 eV and 25%, with differences under 50% off and 85% right in sign). Trends between faces are barely tested. No measured case had a halogen, a precursor or a large ligand, or was on Mo or a compound.", "A random 75 early fragments were searched again, about three times as hard and from another seed. In rev-vdW-DF2 that found a state over 0.1 eV lower (3% of a mean formation energy) in 6 of them, by at most 0.8 eV. The larger ones among them had had about 50 to 65 starts on PET-MAD, where later ones have 112."], "first_starts_that_became_something_else_on_PET-MAD": {"CH3C(CH2)CH3* + NH2*": 5}, "formation_energy_eV": {"reaction": "4 CH4(g) + NH3(g) → CH3C(CH2)(CH3)NH2* + 4.5 H2(g)", "rev-vdW-DF2": 2.18, "r²SCAN+rVV10": 2.29, "optB88-vdW": 2.01, "RPBE": 3.92, "range": "1.91 eV, 73% of their mean size (0.28 eV without RPBE)", "signs": "agree"}, "in_rev-vdW-DF2": {"bonded": "C to 1 Ti; N to 1 Ti", "bonds_to_the_slab_Å": {"C1–Ti(s)": [2.23], "N13–Ti(s)": [2.27]}, "own_bonds_Å": {"C1–C4": 1.54, "C4–C5": 1.54, "C4–C9": 1.53, "C4–N13": 1.52}, "bader_charge_e": -0.52, "bader_charges_e": {"C1": -0.34, "C4": 0.31, "C5": 0.02, "C9": 0.02, "N13": -1.0}, "work_function_eV": {"clean": 3.17, "with_it": 3.03}, "d_band_centre_of_the_bonded_atoms_when_clean_eV": 0.79, "largest_move_of_a_slab_atom_Å": 0.23, "wavenumbers_cm-1": "74 87 104 151 199 213 243 299 331 368 404 496 515 528 586 733 859 889 922 965 1001 1004 1073 1098 1146 1211 1296 1333 1355 1385 1423 1430 1444 1456 1557 2869 2910 2924 2925 2976 2990 3008 3013 3308 3379", "poses_and_their_eV_above_it_on_the_structures_mesh": [["C to 1 Ti; N to 1 Ti", 0.0], ["C to 1 Ti; N to 1 Ti", 0.68]], "structure_Å": "C1 0.00 0.00 2.29; H2 0.44 0.99 2.51; H3 -1.01 0.00 2.75; C4 0.84 -1.07 3.00; C5 1.27 -0.59 4.40; H6 0.39 -0.36 5.01; H7 1.87 0.33 4.32; H8 1.87 -1.35 4.93; C9 0.07 -2.39 3.16; H10 -0.27 -2.77 2.19; H11 0.69 -3.16 3.65; H12 -0.82 -2.22 3.79; N13 2.10 -1.37 2.22; H14 2.73 -0.57 2.34; H15 2.58 -2.16 2.67; Ti(s) -0.25 0.06 0.08; Ti(s) 2.21 -1.59 -0.04"}, "run_times": ["a search for a fragment's poses with the learned potential PET-MAD (111 atoms): 670 s on 16 vCPUs (AMD EPYC).", "relaxations with a learned potential, and not DFT (111 atoms): 23 s on one shared H100.", "rev-vdW-DF2 relaxation of a slab, 3 runs (96 to 111 atoms): 72 to 156 s each on 16 vCPUs (AMD EPYC, Intel Xeon).", "rev-vdW-DF2 single point on a slab, with a search for lower electronic states, 3 runs (96 to 111 atoms): 53 to 400 s each on 16 vCPUs (AMD EPYC, Intel Xeon).", "r²SCAN+rVV10 single point on a slab, with a search for lower electronic states, 2 runs (96 to 111 atoms): 141 to 226 s each on 16 vCPUs (AMD EPYC, Intel Xeon).", "optB88-vdW single point on a slab, with a search for lower electronic states, 2 runs (96 to 111 atoms): 53 to 63 s each on 16 vCPUs (AMD EPYC).", "RPBE single point on a slab, with a search for lower electronic states, 2 runs (96 to 111 atoms): 76 to 125 s each on 16 vCPUs (Intel Xeon).", "rev-vdW-DF2 force constants of an adsorbate by finite differences in the DFT code, 3 runs (111 atoms): 418 to 1,106 s each on 16 vCPUs (AMD EPYC, Intel Xeon)."]}